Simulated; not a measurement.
{"formula": "C20H18Fe3N4O18", "space_group": "P-1", "property": "Bader charges", "method": {"name": "r²SCAN+rVV10, with Bader's analysis of the density", "program": "our DFT code", "known_error": "In our tests on over 100 crystals, our DFT code's and VASP's mean charges of an element differed by 0.01 e in the median, and by about 0.3 e at most, in perchlorates, where our DFT code's match a calculation with all the electrons."}, "notes": ["Sites are numbered by element in the order of the structure's list, and are given only where an element's atoms differ by 0.05 e or more.", "A Bader charge is not an oxidation state: in a salt it's usually smaller, and in an alloy it also counts how the atoms share the space.", "Our own script averages the atoms' charges, and gives any maximum of the density on a bond between two like atoms of a non-metal or metalloid to those atoms.", "The remaining notes are on the crystal's structure and ground state.", "Without a U, the gap in r²SCAN+rVV10 of a compound with moments on an open d shell can be several times too narrow.", "r²SCAN+rVV10 can choose the wrong magnetic order, or give one to a crystal that really has none."], "structure": {"cell": {"a": 6.336, "b": 9.374, "c": 10.092, "alpha": 107.42, "beta": 90.23, "gamma": 102.05}, "sites": [["N", "2i", 0.271, 0.5083, 0.7695], ["N", "2i", 0.3314, 0.6629, 0.7953], ["H", "2i", -0.0056, 0.0128, 0.7289], ["H", "2i", 0.1568, 0.2709, 0.362], ["H", "2i", 0.1905, 0.1186, 0.4743], ["H", "2i", 0.2317, 0.0018, 0.7778], ["H", "2i", 0.2375, 0.8532, 0.0818], ["H", "2i", 0.3371, 0.0626, 0.3531], ["H", "2i", 0.3603, 0.8361, 0.4728], ["H", "2i", 0.3597, 0.7253, 0.8977], ["H", "2i", 0.4024, 1.0112, 0.1063], ["Fe", "1a", 0, 0, 0], ["Fe", "2i", 0.2053, 0.304, 0.8364], ["C", "2i", 0.1905, 0.3559, 0.1353], ["C", "2i", 0.2033, 0.3942, 0.3874], ["C", "2i", 0.2236, 0.4594, 0.2808], ["C", "2i", 0.2316, 0.4203, 0.6378], ["C", "2i", 0.2457, 0.4855, 0.5256], ["C", "2i", 0.2821, 0.6204, 0.3116], ["C", "2i", 0.3036, 0.6964, 0.1994], ["C", "2i", 0.3059, 0.6463, 0.5567], ["C", "2i", 0.3206, 0.7124, 0.4486], ["C", "2i", 0.3552, 0.7392, 0.7003], ["O", "2i", 0.1154, 0.2155, 0.117], ["O", "2i", 0.1122, 0.0544, 0.8076], ["O", "2i", 0.1353, 0.7207, 0.1499], ["O", "2i", 0.1805, 0.2753, 0.622], ["O", "2i", 0.1975, 0.0339, 0.3899], ["O", "2i", 0.2448, 0.4149, 0.0396], ["O", "2i", 0.2848, 0.9387, 0.0414], ["O", "2i", 0.4217, 0.8841, 0.7386], ["O", "2i", 0.4879, 0.7449, 0.1646]], "relaxed_in": "r²SCAN+rVV10", "starting_structure": "a measured one from the Crystallography Open Database"}, "values": {"mean_charges_e": {"N": -0.84, "H": 0.5, "Fe": 1.59, "C": 0.62, "O": -1.27}, "charges_of_unlike_sites_e": {"H1": 0.66, "H2": 0.11, "H3": 0.64, "H4": 0.65, "H5": 0.64, "H6": 0.62, "H7": 0.1, "H8": 0.49, "H9": 0.64, "C1": 1.71, "C2": -0.02, "C3": 0.0, "C4": 1.36, "C5": 0.0, "C6": -0.02, "C7": 1.77, "C8": -0.01, "C9": 0.01, "C10": 1.39}, "mean_basin_volumes_Å3": {"N": 12.0, "H": 2.7, "Fe": 9.5, "C": 7.4, "O": 15.6}}, "ground_state": {"method": "r²SCAN+rVV10", "program": "our DFT code", "energy_above_hull_meV_per_atom": 166, "magnetic_order": "antiferromagnetic"}, "run_times": {"this_property": ["Our DFT code, r²SCAN+rVV10 single point with Bader charges (126 atoms, 48 k-points, spin-polarised): 11 min on 16 vCPUs (AMD EPYC)."]}}